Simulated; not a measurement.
{"film": "Mo5Si3", "face": "Mo₅Si₃(110)", "precursor": "Mo(N(CH3)2)4", "co_reactants": ["Si3H8"], "about": "A calculated cycle of thermal atomic layer deposition (ALD), in growth on one face of the film itself, so it says nothing of nucleation on another material. Its values are calculated, and use a measurement only where they say so. The precursor and the process may never have been tried, and volatility wasn't calculated. * marks an adsorbed species, (g) a gas and (s) a solid. Formulas show which atoms are joined, and no multiple bonds.", "caveat": "In rev-vdW-DF2's tests of this slab with Cl, CO and an adatom, a finer k-mesh than the energies' moved an energy of adsorption by up to 0.01 eV (0.7%), a wider cell (where the site was the same) by 0.010 eV (0.5%), and more held layers by 0.11 eV (5.8%), where the percentages are of those energies' mean size.", "series": ["Thermal ALD on Mo₅Si₃(110) with Si3H8, in which the metal's precursor changes", "Thermal ALD on Mo₅Si₃(110) from Mo(N(CH3)2)4, in which the co-reactant changes", "Thermal ALD from Mo(N(CH3)2)4 and Si3H8, in which the film or its face changes"], "method": {"slab": "The slab was cut from the crystal at rev-vdW-DF2's lattice (a = 9.661, c = 4.905 Å), and is 6.8 Å thick, with its lowest 39% of atoms held and Si outermost. In rev-vdW-DF2 it had the lowest surface energy of 18 endings of 3 low-index faces that aren't polar, each in its smallest cell, at chemical potentials midway between those of the film's equilibria with its two neighbouring solids.", "dft": "Plane-wave PAW DFT in our DFT code. Each adsorbed fragment and each step was calculated alone on a slab about 11 to 14 Å wide. Learned potentials proposed poses and paths, and rev-vdW-DF2 gave the structures and the adsorbates' harmonic vibrations. r²SCAN+rVV10, optB88-vdW and RPBE are single points on those. optB88-vdW is close kin to rev-vdW-DF2, so their agreement shows little. RPBE has no dispersion, and can leave a molecule unbound on those structures, which acts as a false barrier to its landing, so its kinetics means little for bulky precursors.", "network": "The steps were listed by rule: the loss of each ligand, the scissions of small fragments, chosen transfers of H and of ligands, and the ways to volatile products. A step outside that list may be faster. A metal complex or silane that any of our cycles doses is taken only in the pose in which it lands, even where a step makes it on the face. Some have a form that is lower by 0.2 to about 2 eV, so such a step can be far too slow. A larger ligand breaks down only by the one or two routes that a rough search with the learned potential PET-MAD found easiest, and takes H in one order. That choice matters: for one Ru precursor, adding other cycles' carbon fragments cut the growth 7 to 600 times, and the precursor's own deposition thousands of times.", "rates": "Harmonic transition-state theory, on the adsorbates' own modes less a saddle's lowest, with those under 50 cm⁻¹ raised to that, and ideal gases with their full entropy. There's no tunnelling, and equivalent paths count once. Diffusion and a molecule's landing in its adsorbed state are assumed to have no barrier. An atom joins or leaves a solid, with no barrier, as a bare adatom. On a flat face a lone one usually lies well above the solid, so the last ligand may leave more easily at a real step or island. A metal atom can also do so with one of the face's O, as at a kink, and in a further run with one halogen. Either can give etching, which may or may not be real. Where DFT's layers of a compound film's own elements, or of Al or Zn, gather into islands, atoms also pass straight between those and the solids, which can speed etching as well as growth, though a step's values are a lone adatom's. Other atoms first have to leave theirs.", "simulation": "Our own mean-field rate equations, with 15 sites a nm² and nothing fitted to measurements, ran from the clean face for up to 100 cycles. Residues can go on building up for thousands, so even a growth that isn't marked as still changing may later fall, or stop. By-products never return, one with a metal, Si or B but no C or H leaves no faster than its vapour pressure in that functional allows (where it isn't also a reactant, and the calculated solids and 100 Pa of O2 can make it up; RPBE's is often many powers of ten above the others', and can give false etching), and the face keeps its structure. In a cycle, residues stay on top and block the face, and a solid that their chemical potentials favour is only noted. The precursor was also run by itself, on the steps that all its cycles on this face share, and once more with its metal's carbides, nitrides, oxides and phosphides free to grow and one atomic layer of the film within reach. Any carbon of its own can also become graphite, with no barrier, in a third such run, and in no other. In those three its own O, and its N except on a nitride, are crowded as its other fragments are. No other solid has a surface of its own, so the model can miss the growth of an oxide that ends a real window. The cycles ended sooner only where they repeated exactly, or were very slow to integrate. Any others are marked as still changing if their deposit varied by over 5% plus 0.005 atoms a nm² in the last 30, unless they swing. A swing's mean can depend on the time steps. The metal and each calculated compound of the film's two elements can grow, with no barrier to nucleation or to mixing, though a bare metal atom reaches a compound only through its pure solid, and one atomic layer of the earlier film can react in each cycle, or in the whole of a reactant's run by itself. Many windows rest on that depth. Si or B that nothing takes up stays adsorbed, so its dose limits itself by assumption. Bare foreign adatoms that are under 1e-20 a site name no solid, unless the face also holds islands of them, or bare carbon chains.", "crowding": "A fragment's binding weakens as in DFT's layers of it, or of one with the same two or more atoms other than H, and steeply beyond the densest, which a small cell can make too sharp for a large ligand. Any other, and NH3, is raised by the layer's spreading pressure times its van der Waals footprint, and if it's volatile by at most its binding. Any attraction in DFT's layers is left out, unless single atoms gather into islands. A gas with a calculated vapour pressure counts as volatile above 1e-4 Pa, a sharp switch that can itself start or stop the growth. Only this cycle's own layers lend their curves, so another cycle on this face may crowd the same fragment differently. A molecule that may lie on top of the layer takes almost no room, so one that evaporates slowly can pile up past a layer. A metal complex's saddle is raised as its reactants are, and any other by the mean of its two sides. There are no hydrogen bonds between unlike species, so NH3 and H2O are hindered too much. In 5678 of our rev-vdW-DF2 calculations of a fragment or a saddle in a layer of another, made after this rule was chosen, the mean rise was 0.52 eV, and 0.80 eV by this rule, whose mean error was 0.50 eV (77% of the rises' mean size). 40% of those layers were of O, CO, Cl or F, and 75% on pure metals. A full layer can jam, since a step's products need their whole size in it, which can give a false lack of growth. Growth can be very sensitive to those sizes: making one residue 7% smaller cut one cycle's a hundredfold, and giving fragments that differ only in H their own sizes, in place of one, moved some onsets by over 200 K, in several functionals alike. The model also assumes that H crowds only H, that bare metal atoms crowd only each other, that a co-reactant's own O, N, halogen, Si, B, Al or Zn species crowd only each other (but for O beside a halide or oxide precursor), and that all the rest crowd each other. In DFT's layers those groups do crowd each other. The assumption stands in for a real layer's defects and for reactions on top of it, so the groups' amounts can add up to more than a real face holds. One further run has a single group. Where a layer was calculated in two cells, and its lone fragment binds more strongly in the wider one than in the narrower, that gain is left out, as is any smaller repulsion."}, "checks_against_measurements": ["This model missed our pass mark against published processes (70% of each outcome right, and temperatures within 50 K, better than guessing their median and 75% in order). So did an earlier version, whose cases guided its changes. It ran at its own doses, on flat faces, and is fitted to no case, but wasn't built blind to any. Growth counted, self-limited or not, at any temperature that the paper tried, unless one foreign solid stayed favoured. The figures are rev-vdW-DF2's. Its new cases are too few for a pass. Of 6 processes that grew the metal, it grew it in 3, but all of those are just old cases with one more dose. In 6 that grew an oxide or a nitride, it grew no metal, but nothing else either. For 7 precursors, its temperatures of decomposition were a mean 219 K from the published ones (42% of the absolute temperature; +162 K with its sign), or 120 K (23%; +40 K) if their carbon can become graphite, against 85 K for guessing their median. Many of the published ones are only upper bounds, and one is disputed. On the old cases, which are no test of the changes, it grew the metal in 19 of the 24 that did (RPBE in 4, and rev-vdW-DF2 in 2 if every adsorbate crowds every other), and wrongly in 3 of the 11 that didn't. It was off by 78 K (16%; +58 K) in 18 lowest reported temperatures of growth, against 47 K for guessing, and by 267 K (50%; +255 K) in 8 of decomposition, or 126 K (24%; +37 K) with graphite, against 86 K. Temperatures outside 50 to 650 °C count as those ends, and without graphite 9 of the 15 precursors didn't decompose below 650 °C. Most of the processes that grew the metal burn the ligands of Ru, Rh or Ir, and none confirms the model's growth from a chloride, or of a silicide or an aluminide.", "The model also missed our pass mark on published processes for Co, Cu, Ni, Pt, W and four nitrides, with no silicide or aluminide among them. They were listed beforehand, but the model was then changed after runs on closely related cycles, and a few weren't calculated. In rev-vdW-DF2 it grew the metal in 13 of 15 that did (7 if every adsorbate crowds every other, and 4 in RPBE), though two of those were only a Cu precursor's own decomposition. The count stayed at 13 until more of nitrogen's steps were added, which made it 14, but that came after these results had been seen, so the gain is no test. It grew the metal in just 2 of 12 more that had been set aside as poorer tests. It grew a conducting nitride in 2 of 10 that did, and only from 450 °C. Of 28 that gave an oxide, another nitride or nothing, it wrongly grew the conductor in 11 (4 with that crowding), and nothing in 14. With O₂ or O₃ as the only co-reactant, all 12 processes of Co, Cu, Ni and W really gave oxides, but it gave the metal in 7. It was off by a mean 122 K (23% of the absolute temperature; +89 K with its sign) in 11 lowest reported temperatures of growth, most of all on the nitrides, against 79 K for guessing their median. In 11 temperatures of decomposition, many only bounds and none on Cu or Ni, it was off by 264 K (51%; +264 K), or 135 K (26%; +84 K) with graphite, against 66 K. Those figures count as 650 °C the 2 that didn't grow below that, and the 7 that didn't decompose (1 with graphite).", "Against the tabulated enthalpies of 26 whole reactions of 12 precursors (halides, carbonyls and RuO₄), for each molecule of precursor, the mean absolute error was 1.57 eV (47% of the mean size) in rev-vdW-DF2, 1.59 (47%) in r²SCAN+rVV10, 1.94 (57%) in optB88-vdW and 1.76 (52%) in RPBE. Every one was too far uphill in every method, so the methods' spread doesn't show this error. VASP repeated three of them in all but RPBE, and was a further 0.05 to 0.36 eV uphill (2% to 13% of the error). In rev-vdW-DF2, 93 differences between them of over 0.3 eV (5.1 on average) were 15% off, and 95% had the right sign. So rev-vdW-DF2 missed our pass mark (0.5 eV and 15%). For 3 that burn two precursors' ligands, the mean absolute error was 5.53 eV (8.9% of the mean size) in rev-vdW-DF2, 4.46 (7.1%) in r²SCAN+rVV10, 5.67 (9.1%) in optB88-vdW and 4.88 (7.8%) in RPBE. So rev-vdW-DF2 missed our pass mark (the same).", "Against 15 barriers of small molecules on Ru, Rh, Ir and NiAl, derived from measurements (three are those of functionals that match molecular beams, one of them RPBE), the mean absolute error was 0.41 eV (46% of the mean size) in rev-vdW-DF2, 0.50 (55%) in r²SCAN+rVV10, 0.35 (39%) in optB88-vdW and 0.16 (18%) in RPBE. On average rev-vdW-DF2 put the 7 from the gas 0.56 eV (77%) too low, the 5 splittings on the surface 0.29 eV (31%) too low and the 3 recombinations 0.28 eV (22%) too high. In rev-vdW-DF2, 29 differences between them of over 0.2 eV (0.87 on average) were 58% off, and 86% had the right sign. So rev-vdW-DF2 missed our pass mark (0.2 eV and 25%, with differences under 50% off and 85% right in sign). RPBE met it. Trends between faces are barely tested. No measured case had a halogen, a precursor or a large ligand, or was on Mo or a silicide.", "Against 9 binding energies of H, O and small molecules on Ru, Rh and Ir, derived from measurements, the mean absolute error was 0.33 eV (29% of the mean size) in rev-vdW-DF2, 0.49 (43%) in r²SCAN+rVV10, 0.33 (29%) in optB88-vdW and 0.29 (25%) in RPBE. In rev-vdW-DF2, all of them were too strong. RPBE's error is mostly that of NH₃ and two alkanes, which it binds too weakly or not at all. So rev-vdW-DF2 missed our pass mark (0.2 eV and 25%, with differences under 50% off and 85% right in sign). Trends between faces are barely tested. No measured case had a halogen, a precursor or a large ligand, or was on Mo or a compound."], "this_network": {"fragments": 64, "steps": {"with a saddle": 93, "with no saddle on their lowest proposed path": 3, "with an estimated top": 4}, "layers": 16}, "how_steps_are_given": "All are for the bare face, and count from reactants that lie apart, so crowding changes them. A rate is the constant times each reactant's coverage, and a landing's is for one site at its dose's pressure. The lists of fastest steps rank only scissions, chosen transfers and desorption, and not additions or most other reverse steps, which may be faster.", "cycle": {"simulation": "rev-vdW-DF2's at 200 °C", "outcome": "unlimited growth, off the film's composition, with solid C favoured; the precursor by itself deposits more if its residues can form MoC", "its last cycle's balance for each Mo atom, to two figures, without traces but with side reactions, which an endless supply of gas can make huge": "Mo(N(CH3)2)4(g) + 0.67 Si3H8(g) → MoSi2(s) + 3.8 CH3NCH2(g) + 0.093 C2H2(g) + 0.23 HCN(g) + 5 H2(g)", "route": "One closed route along that cycle's net flows, for one unit of MoSi2. Others run beside it, so its net reaction needn't be the balance.", "net": {"reaction": "Mo(N(CH3)2)4(g) + 2/3 Si3H8(g) → MoSi2(s) + 4 CH3NCH2(g) + 14/3 H2(g)", "electronic energy, and free energy at 200, 300 and 400 °C with each gas at 1 bar, in eV": {"rev-vdW-DF2": [1.31, -3.8, -4.69, -5.6], "r²SCAN+rVV10": [1.76, -3.34, -4.24, -5.15], "optB88-vdW": [1.86, -3.25, -4.15, -5.05], "RPBE": [0.81, -4.29, -5.19, -6.1]}, "by_other_methods": {"about": "Enthalpy at 298 K, partly from measurement. The gases and the solid's free atoms are in each method, in Gaussians, with rev-vdW-DF2's vibrations. It has no spin–orbit coupling, whose lowering of a heavy atom would put deposition further downhill. No rate or simulation uses it. Against the tabulated enthalpies of 12 reductions of gaseous halides and oxides by H₂, the mean absolute error was 0.46 eV (20% of the mean size) in ωB97M-V, 0.55 (23%) in ωB97M(2) and 0.35 (15%) in CCSD(T). So ωB97M-V missed our pass mark (0.5 eV and 15%). On the 26 reactions by which the slabs' methods were checked, the mean absolute error was 0.72 eV (21% of the mean size) in ωB97M-V, 0.85 (25%) in ωB97M(2) and 0.32 (9.4%) in CCSD(T). On the 3 that burn ligands, the mean absolute error was 1.68 eV (2.7% of the mean size) in ωB97M-V, 1.68 (2.7%) in ωB97M(2) and 0.32 (2.1%) in CCSD(T) (on the 1 that gave a value). No scored case had Rh or Ir.", "enthalpy_at_25_°C_eV": {"CCSD(T)": -0.2, "ωB97M-V": -0.05, "ωB97M(2)": 0.31}}}, "doses": [{"dose": "Mo(N(CH3)2)4", "sum": "Mo(N(CH3)2)4(g) + 2 Si* → MoSi2(s) + 4 CH3NCH2(g) + 2 H2(g)", "steps": [{"step": "Mo(N(CH3)2)4(g) → Mo(N(CH3)2)4*", "rev-vdW-DF2": [-2.48, 0.0, 3.7, 3.6, 3.6], "r²SCAN+rVV10": [-2.72, 0.0, 3.7, 3.6, 3.6], "optB88-vdW": [-2.58, 0.0, 3.7, 3.6, 3.6], "RPBE": [0.01, 0.01, -6.3, -6.0, -5.7]}, {"step": "Mo(N(CH3)2)4* → Mo(N(CH3)2)3* + N(CH3)2*", "note": "Its lowest proposed path had no saddle. Any further barrier is the height of a pose on that path over the lowest one.", "rev-vdW-DF2": [-1.63, 9.1, 9.6, 9.9], "r²SCAN+rVV10": [-1.6, 0.05, 11.4, 11.5, 11.6], "optB88-vdW": [-1.4, 0.32, 8.6, 9.2, 9.6], "RPBE": [-0.83, 0.44, 7.3, 8.1, 8.7], "log10_prefactor": 12.0}, {"step": "Mo(N(CH3)2)3* → Mo(N(CH3)2)2* + N(CH3)2*", "rev-vdW-DF2": [-1.16, 0.05, 11.4, 11.6, 11.7], "r²SCAN+rVV10": [-1.22, 0.02, 11.8, 11.9, 12.0], "optB88-vdW": [-1.21, 0.0, 12.0, 12.1, 12.1], "RPBE": [-1.48, 0.0, 13.0, 13.1, 13.1], "bonds_at_the_saddle": "Mo–N 2.68 Å", "log10_prefactor": 12.1}, {"step": "Mo(N(CH3)2)2* → Mo(CH3NCH2)(N(CH3)2)* + H*", "times": "4", "rev-vdW-DF2": [-0.5, 0.58, 7.9, 8.8, 9.4], "r²SCAN+rVV10": [-0.48, 0.65, 7.2, 8.2, 8.9], "optB88-vdW": [-0.49, 0.64, 7.3, 8.3, 9.0], "RPBE": [-0.46, 0.64, 7.3, 8.3, 9.0], "bonds_at_the_saddle": "C–H 1.59 Å", "log10_prefactor": 13.9}, {"step": "Mo(CH3NCH2)(N(CH3)2)* → Mo(N(CH3)2)* + CH3NCH2*", "times": "4", "rev-vdW-DF2": [-0.23, 2.5, 4.4, 5.7], "r²SCAN+rVV10": [-0.32, 1.04, 2.2, 4.1, 5.5], "optB88-vdW": [-0.23, 1.03, 2.3, 4.2, 5.6], "RPBE": [-0.38, 0.97, 2.9, 4.8, 6.0], "bonds_at_the_saddle": "Mo–N 2.66 Å", "log10_prefactor": 13.3}, {"step": "Mo(N(CH3)2)* → Mo* + N(CH3)2*", "rev-vdW-DF2": [0.37, 1.36, -2.0, 0.5, 2.2], "r²SCAN+rVV10": [0.41, 1.45, -3.0, -0.3, 1.6], "optB88-vdW": [0.38, 1.36, -2.1, 0.5, 2.2], "RPBE": [0.8, 1.55, -4.0, -1.2, 0.8], "bonds_at_the_saddle": "Mo–N 3.36 Å", "log10_prefactor": 12.5}, {"step": "Mo(N(CH3)2)* + N(CH3)2* → Mo(N(CH3)2)2*", "times": "3", "rev-vdW-DF2": [0.45, 0.98, 2.9, 4.7, 6.0], "r²SCAN+rVV10": [0.46, 1.01, 2.6, 4.5, 5.8], "optB88-vdW": [0.49, 0.96, 3.2, 5.0, 6.2], "RPBE": [0.73, 0.85, 4.4, 5.9, 7.0], "bonds_at_the_saddle": "Mo–N 3.44 Å", "log10_prefactor": 13.4}, {"step": "CH3NCH2* → CH3NCH2(g)", "times": "4", "rev-vdW-DF2": [2.3, 2.3, -5.1, -1.0, 1.9], "r²SCAN+rVV10": [2.45, 2.45, -6.7, -2.4, 0.7], "optB88-vdW": [2.28, 2.28, -4.9, -0.9, 2.0], "RPBE": [1.19, 1.19, 6.8, 8.8, 10.2], "log10_prefactor": 19.2}, {"step": "2 H* → H2*", "times": "2", "note": "Its top is the highest of several saddles.", "rev-vdW-DF2": [1.01, 1.18, 2.1, 4.3, 6.0], "r²SCAN+rVV10": [1.17, 1.29, 0.9, 3.4, 5.2], "optB88-vdW": [0.96, 1.14, 2.5, 4.7, 6.3], "RPBE": [0.86, 1.11, 2.8, 5.0, 6.5], "bonds_at_the_saddle": "H–H 0.76 Å", "log10_prefactor": 14.8}, {"step": "H2* → H2(g)", "times": "2", "rev-vdW-DF2": [0.06, 0.06, 11.4, 11.4, 11.3], "r²SCAN+rVV10": [0.05, 0.05, 11.5, 11.4, 11.4], "optB88-vdW": [0.07, 0.07, 11.3, 11.2, 11.2], "RPBE": [-0.01, 0.0, 12.2, 12.0, 11.8], "log10_prefactor": 11.9}, {"step": "Mo* → Mo(s)", "reaction_energy_eV": {"rev-vdW-DF2": -1.62, "r²SCAN+rVV10": -1.6, "optB88-vdW": -1.6, "RPBE": -1.41}}, {"step": "1/2 Mo(s) + Si* → 1/2 MoSi2(s)", "times": "2", "reaction_energy_eV": {"rev-vdW-DF2": -0.9, "r²SCAN+rVV10": -0.98, "optB88-vdW": -0.83, "RPBE": -0.88}}]}, {"dose": "Si3H8", "sum": "2/3 Si3H8(g) → 8/3 H2(g) + 2 Si*", "steps": [{"step": "Si3H8(g) → SiH2SiH2SiH2* + 2 H*", "times": "2/3", "note": "No minimum was found for Si3H8*, whose pieces stand for it.", "rev-vdW-DF2": [-3.7, 0.0, 4.9, 4.9, 4.8], "r²SCAN+rVV10": [-3.93, 0.0, 4.9, 4.9, 4.8], "optB88-vdW": [-3.52, 0.0, 4.9, 4.9, 4.8], "RPBE": [-2.33, 0.0, 4.9, 4.9, 4.8]}, {"step": "SiH2SiH2SiH2* → SiH2SiH2* + SiH2*", "times": "2/3", "rev-vdW-DF2": [0.22, 0.85, 3.9, 5.5, 6.5], "r²SCAN+rVV10": [0.21, 0.76, 4.9, 6.2, 7.2], "optB88-vdW": [0.24, 1.05, 1.7, 3.7, 5.0], "RPBE": [0.21, 0.92, 3.2, 4.9, 6.0], "bonds_at_the_saddle": "Si–Si 2.85 Å", "log10_prefactor": 12.9}, {"step": "SiH2SiH2* → 2 SiH2*", "times": "2/3", "rev-vdW-DF2": [-0.08, 0.25, 10.2, 10.6, 10.9], "r²SCAN+rVV10": [-0.02, 0.22, 10.5, 10.8, 11.1], "optB88-vdW": [-0.13, 0.37, 8.9, 9.5, 9.9], "RPBE": [-0.04, 0.36, 9.0, 9.6, 10.0], "bonds_at_the_saddle": "Si–Si 2.94 Å", "log10_prefactor": 12.8}, {"step": "SiH2* → SiH* + H*", "times": "2", "rev-vdW-DF2": [-0.3, 0.32, 9.5, 10.0, 10.4], "r²SCAN+rVV10": [-0.38, 0.19, 10.9, 11.2, 11.4], "optB88-vdW": [-0.24, 0.39, 8.8, 9.4, 9.9], "RPBE": [-0.25, 0.24, 10.3, 10.7, 10.9], "bonds_at_the_saddle": "Si–H 1.88 Å", "log10_prefactor": 12.8}, {"step": "SiH* → Si* + H*", "times": "2", "rev-vdW-DF2": [0.0, 0.35, 9.8, 10.4, 10.8], "r²SCAN+rVV10": [0.0, 0.4, 9.2, 9.9, 10.4], "optB88-vdW": [0.08, 0.36, 9.7, 10.3, 10.7], "RPBE": [-0.04, 0.26, 10.7, 11.2, 11.5], "bonds_at_the_saddle": "Si–H 2.01 Å", "log10_prefactor": 13.5}, {"step": "2 H* → H2*", "times": "8/3", "values": "as above"}, {"step": "H2* → H2(g)", "times": "8/3", "values": "as above"}]}]}, "competing_reactions": {"fastest_steps_of_each_reactant_and_ligand": {"Mo(N(CH3)2)4*": [{"step": "Mo(N(CH3)2)4* → Mo(N(CH3)2)3* + N(CH3)2*", "values": "as above"}, {"step": "Mo(N(CH3)2)4* → Mo(CH3NCH2)(N(CH3)2)3* + H*", "rev-vdW-DF2": [-0.48, 0.99, 4.1, 5.7, 6.8], "r²SCAN+rVV10": [-0.49, 1.07, 3.3, 5.0, 6.2], "optB88-vdW": [-0.29, 1.05, 3.5, 5.2, 6.4], "RPBE": [0.35, 1.17, 2.2, 4.1, 5.5], "bonds_at_the_saddle": "C–H 1.61 Å", "log10_prefactor": 14.4}, {"step": "Mo(N(CH3)2)4* → Mo(N(CH3)2)4(g)", "rev-vdW-DF2": [2.48, 2.48, -3.5, 0.8, 3.9], "r²SCAN+rVV10": [2.72, 2.72, -6.1, -1.3, 2.0], "optB88-vdW": [2.58, 2.58, -4.6, -0.1, 3.1], "RPBE": [-0.01, 0.0, 13.0, 13.1, 13.1], "log10_prefactor": 22.6}], "N(CH3)2*": [{"step": "N(CH3)2* → CH3NCH2* + H*", "rev-vdW-DF2": [-0.28, 1.46, -1.0, 1.5, 3.2], "r²SCAN+rVV10": [-0.34, 1.46, -1.1, 1.4, 3.2], "optB88-vdW": [-0.23, 1.58, -2.3, 0.4, 2.3], "RPBE": [-0.11, 1.4, -0.4, 2.0, 3.7], "bonds_at_the_saddle": "C–H 1.42 Å", "log10_prefactor": 14.3}]}, "the_precursor_alone": {"gases_given_off_less_taken_up_per_nm2": {"CH3NCH2(g)": 460, "H2(g)": 320, "Mo(N(CH3)2)4(g)": -130, "HCN(g)": 42, "C2H2(g)": 18, "C2H4(g)": 0.43}, "left_on_each_nm2": {"CHC*": 2.0, "CH*": 0.15, "C*": 0.15, "CN*": 0.14, "C2*": 0.11}, "one_of_its_routes": "Mo(N(CH3)2)4(g) → Mo(s) + 4 CH3NCH2(g) + 2 H2(g)", "steps": [{"step": "Mo(N(CH3)2)4(g) → Mo(N(CH3)2)4*", "values": "as above"}, {"step": "Mo(N(CH3)2)4* → Mo(N(CH3)2)3* + N(CH3)2*", "values": "as above"}, {"step": "Mo(N(CH3)2)3* → Mo(N(CH3)2)2* + N(CH3)2*", "values": "as above"}, {"step": "Mo(N(CH3)2)2* → Mo(CH3NCH2)(N(CH3)2)* + H*", "times": "4", "values": "as above"}, {"step": "Mo(CH3NCH2)(N(CH3)2)* → Mo(N(CH3)2)* + CH3NCH2*", "times": "4", "values": "as above"}, {"step": "Mo(N(CH3)2)* → Mo* + N(CH3)2*", "values": "as above"}, {"step": "Mo(N(CH3)2)* + N(CH3)2* → Mo(N(CH3)2)2*", "times": "3", "values": "as above"}, {"step": "CH3NCH2* → CH3NCH2(g)", "times": "4", "values": "as above"}, {"step": "2 H* → H2*", "times": "2", "values": "as above"}, {"step": "H2* → H2(g)", "times": "2", "values": "as above"}, {"step": "Mo* → Mo(s)", "values": "as above"}]}, "by_thermodynamics": {"Mo(N(CH3)2)4": {"reaction": "11/7 Mo5Si3(s) + Mo(N(CH3)2)4(g) → 6/7 MoSi2(s) + Si3N4(s) + 8 MoC(s) + 12 H2(g)", "electronic energy, and free energy at 200, 300 and 400 °C with each gas at 1 bar, in eV": {"rev-vdW-DF2": [-5.93, -13.85, -14.94, -16.07], "r²SCAN+rVV10": [-5.42, -13.34, -14.43, -15.56], "optB88-vdW": [-6.25, -14.17, -15.27, -16.4], "RPBE": [-1.61, -9.53, -10.62, -11.75]}}, "Si3H8": {"reaction": "3/7 Mo5Si3(s) + Si3H8(g) → 15/7 MoSi2(s) + 4 H2(g)", "electronic energy, and free energy at 200, 300 and 400 °C with each gas at 1 bar, in eV": {"rev-vdW-DF2": [-2.48, -3.83, -4.08, -4.33], "r²SCAN+rVV10": [-2.49, -3.85, -4.09, -4.35], "optB88-vdW": [-1.86, -3.22, -3.46, -3.72], "RPBE": [-1.88, -3.23, -3.48, -3.73]}}}, "decomposition_in_the_gas": {"method": "Single points in Gaussian bases in our DFT code, on PBE0-D3(BJ) structures, for the single steps that a search with the learned potential OrbMol-v2 found likeliest. Saddles have transition-state theory's rates, and bonds that break without one a ceiling, from rejoining at every collision. Surfaces, chains and routes of several steps aren't counted, and can be far faster. Against 5 measured rates of silanes' and aluminium alkyls' eliminations at high pressure, the rates were off by a mean factor of 18.1 in ωB97M-V, 19.8 in PBE0-D3(BJ) and 86.0 in r²SCAN-D4. So ωB97M-V missed our pass mark (tenfold, with differences under 50% off and 85% right in sign). No transition metal's rate was checked, nor the slowing at low pressure. These rates aren't in the simulation.", "Mo(N(CH3)2)4": {"fastest_at_400_°C": "Mo(N(CH3)2)4 → Mo(N(CH3)2)3(CH3N) + CH3", "log10 of a ceiling on the calculated channels' forward rate per second at 200, 300 and 400 °C": {"ωB97M-V": [-1.0, 2.5, 5.1], "PBE0-D3(BJ)": [0.7, 4.1, 6.2], "r²SCAN-D4": [4.8, 6.6, 6.8], "ωB97M(2)": [0.7, 4.1, 6.2]}}, "Si3H8": {"fastest_at_400_°C": "Si3H8 → SiH3SiH + SiH4", "log10 of a ceiling on the calculated channels' forward rate per second at 200, 300 and 400 °C": {"ωB97M-V": [-6.4, -2.3, 0.6], "PBE0-D3(BJ)": [-8.8, -4.2, -1.2], "r²SCAN-D4": [-8.9, -4.2, -1.1], "ωB97M(2)": [-6.9, -2.7, 0.2], "CCSD(T)": [-7.0, -2.7, 0.2]}}}}, "simulated_growth": {"about": "Simulated every 25 °C. Growth is the metal's atoms a nm² in the last cycle, and counts from 0.15. That deposit may then still be changing, by tenfold or more. What one reactant deposits otherwise is named at about that share, and etching is a net loss of the metal. Such rates assume an endless supply of gas. Self-limited growth needn't be saturated, since the cycle may clear the residues that stop a reactant by itself. A window is where growth is self-limited, the metal's share of the deposit is within 9 at.% of the film's, the precursor doesn't go on depositing with its residues, and no foreign solid is named. One is named only if it's favoured at the end of every dose (in unlimited growth, of the precursor's), among the elements and the incomplete set of compounds, nearly all binary, that were calculated. The face also has to hold over one atom a nm² of each of its foreign elements, even if only in whole ligands, so a solid may be favoured within a window too. Of several, the one that gains most for each of its atoms is named, though another may be more stable. All four functionals put every checked deposition from a halide, a carbonyl or RuO4 too far uphill, by about half of its enthalpy's mean size, so a lack of growth, or etching, may be false even where they agree.", "doubt": "Any metal from the precursor by itself grows at this compound face's rates, though it would soon cover the face, so such growth may be false. The precursor's carbon has no sink in the model's main runs, so any that stays shuts the face, and limits the growth by assumption. A lack of deposition by the precursor alone, or a window's upper end, is therefore no sign that it's stable.", "rev-vdW-DF2": {"Mo in a cycle": [0, 0.016, 0.26, 1.0, 11, 45, 120], "Si in a cycle": [0, 0.031, 0.52, 2.1, 21, 91, 250], "Mo from the precursor alone, with no sink for its carbon": [0, 0.005, 0.17, 0.97, 9.0, 44, 120], "the same if its residues can form solids": [0, 0.005, 0.21, 1.9, 19, 110, 470], "Mo from the precursor alone, if its residues can form solids, and its carbon graphite, with no barrier": [0, 0.005, 0.21, 1.9, 19, 110, 480], "C left in broken ligands by its first dose": [5.7, 0.22, 0.87, 3.6, 4.6, 4.7, 4.7], "at_175_°C_where_the_cycles_give_no_growth": {"left_on_each_nm2": {"Si*": 18, "Mo(N(CH3)2)*": 3.3, "CH*": 0.65, "Mo(CH3NCH2)*": 0.2}, "most_limiting_step": "Mo(N(CH3)2)* → Mo* + N(CH3)2*, in the dose and purge of Si3H8. Its barrier on the bare face is 1.36 eV. Made ten times faster both ways, it raises the growth a few cycles later from 0.1 to 0.32, the most of 15 tried that pile up no residue. It makes a bare adatom, which real growth may not need."}}, "r²SCAN+rVV10": {"°C": [100, 150, 200, 250, 300, 350, 400], "Mo in a cycle": [0, 0, 0.089, 0.4, 1.6, 29, 170], "Si in a cycle": [0, 0, 0.18, 0.8, 3.2, 58, 340], "Mo from the precursor alone, with no sink for its carbon": [0, 0, 0.032, 0.39, 1.6, 24, 170], "the same if its residues can form solids": [0, 0, 0.032, 0.67, 6.2, 46, 290], "Mo from the precursor alone, if its residues can form solids, and its carbon graphite, with no barrier": [0, 0, 0.032, 0.67, 6.2, 46, 290], "still_changing_in_the_last_cycle": "275 °C", "C left in broken ligands by its first dose": [3.7, 0.17, 0.078, 0.92, 4.3, 4.5, 4.5], "at_200_°C_where_the_cycles_give_no_growth": {"left_on_each_nm2": {"Si*": 18, "Mo(N(CH3)2)*": 3.6, "CH*": 0.56, "H*": 0.12}, "most_limiting_step": "Mo(N(CH3)2)* → Mo* + N(CH3)2*, in the dose and purge of Si3H8. Its barrier on the bare face is 1.45 eV. Made ten times faster both ways, it raises the growth a few cycles later from 0.089 to 0.51, the most of 15 tried that pile up no residue. It makes a bare adatom, which real growth may not need."}}, "optB88-vdW": {"°C": [100, 150, 200, 250, 300, 350, 400], "Mo in a cycle": [0, 0.015, 0.31, 0.58, 9.8, 58, 190], "Si in a cycle": [0, 0.03, 0.61, 1.2, 20, 120, 380], "Mo from the precursor alone, with no sink for its carbon": [0, 0, 0.18, 0.51, 6.7, 57, 190], "the same if its residues can form solids": [0, 0, 0.21, 0.58, 8.9, 80, 310], "Mo from the precursor alone, if its residues can form solids, and its carbon graphite, with no barrier": [0, 0, 0.21, 0.58, 8.9, 80, 310], "C left in broken ligands by its first dose": [4.8, 0.16, 0.62, 3.0, 4.2, 4.0, 3.7], "at_175_°C_where_the_cycles_give_no_growth": {"left_on_each_nm2": {"Si*": 14, "Mo(N(CH3)2)*": 3.5, "CH*": 0.38, "CN*": 0.23}, "most_limiting_step": "Mo(N(CH3)2)* → Mo* + N(CH3)2*, in the dose and purge of Si3H8. Its barrier on the bare face is 1.36 eV. Made ten times faster both ways, it raises the growth a few cycles later from 0.1 to 0.43, the most of 14 tried that pile up no residue. It makes a bare adatom, which real growth may not need."}}, "RPBE": {"°C": [100, 150, 200, 250, 300, 350, 400], "Mo in a cycle": [0, 0, 0, 0, 0, 0, 0], "Si in a cycle": [0, 0, 0, 0, 0, 0, 0], "Mo from the precursor alone, with no sink for its carbon": [0, 0, 0, 0, 0, 0, 0], "Mo from the precursor alone, if its residues can form solids, and its carbon graphite, with no barrier": [0, 0, 0, 0, 0, 0, 0], "C left in broken ligands by its first dose": [0, 0, 0, 0, 0, 0, 0], "at_400_°C_where_the_cycles_give_no_growth": {"left_on_each_nm2": {"Si*": 18}}}, "rev-vdW-DF2, if every adsorbate crowds every other": {"50 to 75 °C": "no growth of Mo5Si3", "100 to 125 °C": "no growth of Mo5Si3, with solid SiC favoured", "150 °C": "no growth of Mo5Si3, with solid Si3N4 favoured", "175 to 225 °C": "no growth of Mo5Si3", "250 to 275 °C": "no growth of Mo5Si3; the precursor by itself deposits more if its residues can form Mo2N", "300 °C": "no growth of Mo5Si3; the precursor by itself deposits more if its residues can form Mo2C", "325 to 450 °C": "no growth of Mo5Si3", "475 to 500 °C": "no growth of Mo5Si3; the precursor by itself deposits more if its residues can form Mo2C", "525 to 575 °C": "no growth of Mo5Si3; the precursor by itself deposits more if its residues can form MoC", "600 to 650 °C": "no growth of Mo5Si3"}}, "one_simulated_cycle": {"about": "Only the largest amounts are given.", "doses": [{"dose": "Mo(N(CH3)2)4", "gases_given_off_less_taken_up": {"CH3NCH2(g)": 0.86, "H2(g)": 0.35, "Mo(N(CH3)2)4(g)": -0.26, "C2H2(g)": 0.024, "HCN(g)": 0.019}, "left_after_its_purge": {"Si*": 18, "CH*": 3.0, "Mo(N(CH3)2)*": 1.4, "CN*": 0.25, "N*": 0.14, "Mo(CH3NCH2)*": 0.1}, "change_in_solids": {"MoSi2(s)": 0.093}}, {"dose": "Si3H8", "gases_given_off_less_taken_up": {"H2(g)": 0.95, "Si3H8(g)": -0.17, "CH3NCH2(g)": 0.12, "HCN(g)": 0.04}, "left_after_its_purge": {"Si*": 18, "CH*": 3.0, "Mo(N(CH3)2)*": 1.0, "Mo(CH3NCH2)*": 0.3, "CN*": 0.26, "N*": 0.14}, "change_in_solids": {"MoSi2(s)": 0.17}}]}, "simulated_window_up_to_400_°C": {"rev-vdW-DF2": "none", "r²SCAN+rVV10": "none", "optB88-vdW": "none", "RPBE": "none", "agreement": "No functional has one.", "rev-vdW-DF2, if every adsorbate crowds every other": "none"}}